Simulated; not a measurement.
{"fragment": "Ti(NH3)I3", "formula": "TiH3NI3", "face": "TiN(100)", "about": "Part of a network of reactions for the thermal atomic layer deposition of TiN on itself. The slab was cut from the crystal at rev-vdW-DF2's lattice (a = 4.230 Å), and is 6.4 Å thick, with its lowest 50% of atoms held and N and Ti outermost. In rev-vdW-DF2 it had the lowest surface energy of 6 endings with the film's own formula, of 6 low-index faces that aren't polar, each in its smallest cell. In rev-vdW-DF2's tests of this slab with Cl, CO and an adatom, a finer k-mesh than the energies' moved an energy of adsorption by up to 0.03 eV (1.4%), a wider cell (where the site was the same) by 0.010 eV (0.5%), and more held layers by 0.12 eV (6.2%), where the percentages are of those energies' mean size. Its low work function can bring the program's warning of density in the vacuum, but 7.5 Å more vacuum moved the energies of NH₃, NH₂ and Br by under 0.001 eV (0.1% of their binding). Vibrations are taken on a rigid slab, so by the reduced mass the stretch of a bond to one of its N, other than H's, can be a quarter or more too low.", "method": "Plane-wave PAW DFT. rev-vdW-DF2 made the structures and vibrations, from starts that learned potentials proposed, and r²SCAN+rVV10, optB88-vdW and RPBE are single points on those structures. optB88-vdW is close kin to rev-vdW-DF2, so their agreement shows little, and RPBE has no dispersion, so it binds large fragments too weakly. A star marks what is adsorbed. Each fragment is alone in its cell on a clean face, where a film that grows is crowded and rough. Energies are electronic, with no zero-point energy unless they say so. The slab is Ti48N48, with its lowest 48 atoms held, in a cell of 1.07 nm² by 22.5 Å, with a dipole correction. Its k-mesh is 2×2 shifted for structures and 3×3 for energies, which are extrapolated from a Gaussian smearing of 0.2 eV. Each energy had a search for lower electronic states. rev-vdW-DF2's also tested for a magnet, and the other methods have spin only where it found one. Free molecules and solids were relaxed in rev-vdW-DF2 too, in cells and meshes of their own, and each method has one cutoff for them and the slab. Atoms count as bonded within 1.22 times the sum of their covalent radii plus 0.1 Å, and hollows of different stacking aren't told apart. Wavenumbers are with the slab held still, so by the reduced mass the stretch of a bond to one of its atoms is too low, by up to about half where that atom is much the lighter.", "search": "The learned potential PET-MAD relaxed 112 starts, which were made by docking it at random sites. It then tried 96 changes to the lowest. Another learned potential relaxed 144 more starts. DFT relaxed 2 of the proposed structures.", "known_errors": ["Against 9 binding energies of H, O and small molecules on Ru, Rh and Ir, derived from measurements, the mean absolute error was 0.33 eV (29% of the mean size) in rev-vdW-DF2, 0.49 (43%) in r²SCAN+rVV10, 0.33 (29%) in optB88-vdW and 0.29 (25%) in RPBE. In rev-vdW-DF2, all of them were too strong. RPBE's error is mostly that of NH₃ and two alkanes, which it binds too weakly or not at all. In rev-vdW-DF2, 7 differences between them of over 0.2 eV (0.61 on average) were 25% off, and 100% had the right sign. So rev-vdW-DF2 missed our pass mark (0.2 eV and 25%, with differences under 50% off and 85% right in sign). Trends between faces are barely tested. No measured case had a halogen, a precursor or a large ligand, or was on Mo or a compound.", "In all 26 whole reactions that were checked against tabulated enthalpies (of metal halides, carbonyls and RuO₄), all four methods put the way from the gaseous precursor to the film too far uphill, by a mean 1.6 to 1.9 eV a molecule (47% to 57% of the mean size). Their spread doesn't show this error, and how it's shared among the steps is unknown.", "A random 75 early fragments were searched again, about three times as hard and from another seed. In rev-vdW-DF2 that found a state over 0.1 eV lower (3% of a mean formation energy) in 6 of them, by at most 0.8 eV. The larger ones among them had had about 50 to 65 starts on PET-MAD, where later ones have 112."], "first_starts_that_became_something_else_on_PET-MAD": {"Ti(NH3)I2* + I*": 22}, "formation_energy_eV": {"reaction": "Ti(solid) + 3 HI(g) + NH3(g) → Ti(NH3)I3* + 1.5 H2(g)", "rev-vdW-DF2": -7.05, "r²SCAN+rVV10": -7.91, "optB88-vdW": -7.41, "RPBE": -4.92, "range": "2.99 eV, 44% of their mean size (0.86 eV without RPBE)", "signs": "agree"}, "in_rev-vdW-DF2": {"bonded": "Ti to 1 N and 4 Ti; I to 1 Ti (×3); N to 1 Ti", "bonds_to_the_slab_Å": {"Ti1–N(s)": [1.95], "Ti1–Ti(s)": [3.0, 3.05, 3.05, 3.08], "I2–Ti(s)": [2.98], "I3–Ti(s)": [2.98], "I4–Ti(s)": [2.9], "N5–Ti(s)": [2.59]}, "own_bonds_Å": {"Ti1–I2": 2.77, "Ti1–I3": 2.77, "Ti1–I4": 2.78, "Ti1–N5": 2.34, "N5–H6": 1.03, "N5–H7": 1.04, "N5–H8": 1.03}, "bader_charge_e": -0.31, "bader_charges_e": {"Ti1": 1.45, "I2": -0.59, "I3": -0.59, "I4": -0.58, "N5": -1.16, "H6": 0.39, "H7": 0.38, "H8": 0.39}, "work_function_eV": {"clean": 3.17, "with_it": 3.89}, "d_band_centre_of_the_bonded_atoms_when_clean_eV": 0.79, "moment_of_the_cell_μB": 0.65, "largest_move_of_a_slab_atom_Å": 0.17, "wavenumbers_cm-1": "29 41 44 68 74 78 83 92 106 140 162 184 231 240 278 319 574 615 1237 1566 1582 3098 3302 3374", "poses_and_their_eV_above_it_on_the_structures_mesh": [["Ti to 1 N and 4 Ti; I to 1 Ti (×3); N to 1 Ti", 0.0], ["Ti to 1 N and 4 Ti; I to 1 Ti (×3)", 0.02]], "structure_Å": "Ti1 0.00 0.00 2.05; I2 2.62 0.36 2.89; I3 -2.55 -0.68 2.89; I4 -0.53 2.61 2.84; N5 0.46 -2.26 2.48; H6 -0.34 -2.48 3.08; H7 0.62 -3.12 1.91; H8 1.30 -2.15 3.06; Ti(s) -2.18 -0.36 -0.05; Ti(s) 0.41 -2.04 -0.10; Ti(s) -0.44 2.22 -0.03; Ti(s) 2.15 0.51 -0.05; N(s) -0.02 0.08 0.10"}, "run_times": ["a search for a fragment's poses with the learned potential PET-MAD (104 atoms): 959 s on 16 vCPUs (Intel Xeon).", "relaxations with a learned potential, and not DFT (104 atoms): 13 s on one shared H100.", "rev-vdW-DF2 relaxation of a slab, 3 runs (96 to 104 atoms): 72 to 537 s each on 16 vCPUs (Intel Xeon).", "rev-vdW-DF2 single point on a slab, with a search for lower electronic states, 2 runs (96 atoms): 50 to 317 s each on 16 vCPUs (AMD EPYC, Intel Xeon).", "r²SCAN+rVV10 single point on a slab, with a search for lower electronic states (96 atoms): 131 s on 16 vCPUs (AMD EPYC).", "optB88-vdW single point on a slab, with a search for lower electronic states (96 atoms): 105 s on 16 vCPUs (Intel Xeon).", "RPBE single point on a slab, with a search for lower electronic states (96 atoms): 47 s on 16 vCPUs (Intel Xeon).", "rev-vdW-DF2 single point on a slab, with a search for lower electronic states, 2 runs (104 atoms): 317 to 379 s each on 32 vCPUs (Intel Xeon).", "rev-vdW-DF2 force constants of an adsorbate by finite differences in the DFT code, 2 runs (104 atoms): 588 to 1,412 s each on 16 vCPUs (AMD EPYC, Intel Xeon).", "r²SCAN+rVV10 single point on a slab, with a search for lower electronic states (104 atoms): 271 s on 32 vCPUs (Intel Xeon).", "optB88-vdW single point on a slab, with a search for lower electronic states (104 atoms): 456 s on 32 vCPUs (Intel Xeon).", "RPBE single point on a slab, with a search for lower electronic states (104 atoms): 226 s on 32 vCPUs (AMD EPYC)."]}